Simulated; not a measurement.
{"formula": "ScMgAgAu", "space_group": "F-43m", "property": "Bader charges", "method": {"name": "r²SCAN, with Bader's analysis of the density", "program": "our DFT code", "known_error": "In our tests on over 100 crystals, our DFT code's and VASP's mean charges of an element differed by 0.01 e in the median, and by about 0.3 e at most, in perchlorates, where our DFT code's match a calculation with all the electrons."}, "notes": ["A Bader charge is not an oxidation state: in a salt it's usually smaller, and in an alloy it also counts how the atoms share the space.", "Our own script averages the atoms' charges, and gives any maximum of the density on a bond between two like atoms of a non-metal or metalloid to those atoms.", "Electrons between the atoms, as in an electride, count as an atom's unless the density has a maximum there.", "The values leave out spin–orbit coupling."], "values": {"mean_charges_e": {"Sc": 1.61, "Mg": 1.57, "Ag": -1.17, "Au": -2.01}, "mean_basin_volumes_Å3": {"Sc": 11.2, "Mg": 6.1, "Ag": 25.5, "Au": 31.3}}, "structure": {"cell": {"a": 6.668}, "sites": [["Sc", "4a", 0, 0, 0], ["Mg", "4b", 0.5, 0.5, 0.5], ["Ag", "4c", 0.25, 0.25, 0.25], ["Au", "4d", 0.75, 0.75, 0.75]], "relaxed_in": "r²SCAN", "starting_structure": "a calculated one from the Open Quantum Materials Database"}, "ground_state": {"method": "r²SCAN", "program": "our DFT code", "energy_above_hull_meV_per_atom": 0, "magnetic_order": "none"}, "run_times": {"this_property": ["Our DFT code, r²SCAN single point with Bader charges (4 atoms, 14×14×14 k-mesh): 12 s on 4 vCPUs (AMD EPYC)."]}}